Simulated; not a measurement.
{"formula": "Ba4ErRu3O12", "space_group": "Cm", "property": "magnetic ordering temperature, exchange couplings and magnons", "method": {"name": "r²SCAN linear response, with a classical Monte Carlo", "program": "Our DFT code and UppASD 6.0.2"}, "notes": ["These values belong to the calculated collinear order, which may well not be the real one, and another order would have others.", "The spins are turned slightly, with all the electrons free to relax, and the energy is mapped on E = −Σ J e·e over pairs of unit vectors, so a positive J favours parallel spins.", "The model leaves out anisotropy, which can hold a collinear order against a small gain.", "The Curie–Weiss temperature is much rougher than an ordering temperature, and can have the wrong sign where couplings compete.", "A coupling's neighbours are the number of such pairs that an atom of its first site has, on average.", "An element's sites are numbered as they come in the structure.", "The remaining notes are on the crystal's structure and ground state.", "The crystal's structure is within 0.1 Å of space group C2/m.", "Er is calculated as trivalent, with its 4f electrons held in the core, so their moment and levels are left out. Its PAW file is pslibrary's, regenerated with an added f projector that was set by agreement with VASP.", "r²SCAN can choose the wrong magnetic order, or give one to a crystal that really has none."], "caution": "Some of these results are doubtful; see the notes after them.", "values": {"neel_temperature_without_4f_moments_K": null, "mean_field_temperature_without_4f_moments_K": null, "curie_weiss_temperature_without_4f_moments_K": -349, "model_keeps_the_order": false, "magnon_bandwidth_meV": null, "mean_spins_with_what_they_induce_μB": {"Ru2": 1.09, "Ru1": 2.33, "Ru3": 2.41}, "chief_couplings": [{"pair": "Ru2–Ru1", "distance_Å": 2.5, "neighbours": 1, "spins": "parallel", "J_meV": -5.0}, {"pair": "Ru2–Ru3", "distance_Å": 2.53, "neighbours": 1, "spins": "opposed", "J_meV": -15.8}, {"pair": "Ru1–Ru3", "distance_Å": 5.03, "neighbours": 1, "spins": "opposed", "J_meV": -65.9}, {"pair": "Ru1–Ru3", "distance_Å": 5.73, "neighbours": 1, "spins": "opposed", "J_meV": -6.7}, {"pair": "Ru1–Ru3", "distance_Å": 5.73, "neighbours": 2, "spins": "parallel", "J_meV": -4.8}, {"pair": "Ru1–Ru1", "distance_Å": 5.88, "neighbours": 4, "spins": "opposed", "J_meV": -1.7}, {"pair": "Ru3–Ru3", "distance_Å": 5.88, "neighbours": 4, "spins": "opposed", "J_meV": -1.8}]}, "structure": {"cell": {"a": 10.201, "b": 5.865, "c": 10.196, "beta": 108.93}, "sites": [["Ba", "2a", 0, 0, 0], ["Ba", "2a", 0.1566, 0, 0.4639], ["Ba", "2a", 0.414, 0, 0.2439], ["Ba", "2a", 0.5737, 0, 0.7112], ["Er", "2a", 0.2865, 0, 0.8553], ["Ru", "2a", 0.6971, 0, 0.0945], ["Ru", "2a", 0.7857, 0, 0.3538], ["Ru", "2a", 0.876, 0, 0.6158], ["O", "2a", 0.0717, 0, 0.7168], ["O", "2a", 0.5009, 0, 0.9944], ["O", "2a", 0.6767, 0, 0.4904], ["O", "2a", 0.8966, 0, 0.2194], ["O", "4b", 0.1664, 0.2639, 0.2295], ["O", "4b", 0.2341, 0.2632, 0.9808], ["O", "4b", 0.339, 0.263, 0.7287], ["O", "4b", 0.4078, 0.2695, 0.4801]], "relaxed_in": "r²SCAN", "starting_structure": "a calculated one from the Materials Project"}, "ground_state": {"method": "r²SCAN", "program": "our DFT code", "energy_above_hull_meV_per_atom": 5, "magnetic_order_without_4f_moments": "antiferromagnetic", "kind_of_order_is_decided_in_this_method": false}, "notes_on_the_results": {"notes": ["In this calculation it is an insulator, with a gap of 0.41 eV. That is judged on a k-mesh, between whose points so narrow a gap may close. The moments on O5 (0.12 μB), O7 (0.16 μB), O6 (0.14 μB), O1 (0.15 μB) and O2 (0.15 μB) count as induced, and not as spins. Induced moments are by Hirshfeld's partitioning. The 4f spins of Er are left out, since those electrons are held in the core. So these results are for the other spins alone. In the real crystal the 4f spins couple to those, which can change the order, its temperature and its magnons, most where the other spins' own couplings are weak.", "All of one atom's couplings add up to: Ru2 +8.95, Ru1 +61.0, Ru3 +79.6 meV. In such a sum each counts as positive where it favours this order. The model fades them out between 7 and 14 Å, and each sum is of the faded ones, though the chief couplings are given whole. In the model, parallel spins lie 62 meV per spin above this order, with the structure held.", "Cooled in UppASD, the model ends in a spiral or canted state, 4.8 meV per spin below this order. That gain is 16.1% of the cooled state's energy. In that state the Ru1–Ru3 pairs at 5.73 Å that are parallel in this order have a mean cosine of 0.00, and the Ru3–Ru3 pairs at 5.88 Å that are opposed in this order have a mean cosine of 0.00.", "In a classical Monte Carlo (UppASD) the cooled state orders at 38 K, against 303 K in mean field. Since that state isn't the collinear order that was calculated, neither of its temperatures is given as a value. Couplings from small turns may not hold so far from the calculated order, so they suggest only that turning some spins would lower it. In one direction the order has next to no stiffness, so the Monte Carlo's figure depends much on the shape of the sample that was simulated, and isn't given as a value.", "The response is on a k-mesh of 54 points, with a smearing of 0.05 eV.", "With the same couplings, quantum spins that all had one S would have mean-field and Curie–Weiss temperatures (S + 1)/S times as large as these classical ones. But the model's moments differ in size, and if the real spins do too, no such factor holds.", "The remaining notes are on the crystal's structure and ground state.", "The crystal's relaxation began in space group R-3m with 20 atoms in the primitive cell, and didn't keep that symmetry.", "The magnetic order is undecided, since the states that were compared may fill their orbitals differently.", "Without a U, the gap in r²SCAN of a compound with moments on an open d shell can be several times too narrow.", "The ground state leaves out spin–orbit coupling, which is strong on Ru, and can change or remove the moments, and with them the order and any gap."]}, "run_times": {"this_property": ["Our DFT code, r²SCAN single point (40 atoms, 32 k-points, spin-polarised, light settings): 31 s on 16 vCPUs (AMD EPYC).", "Our DFT code, r²SCAN single point with exchange couplings (40 atoms, 54 k-points, spin-polarised): 13 min on 16 vCPUs (Intel Xeon).", "UppASD, classical Heisenberg Monte Carlo temperature scan with the model's ground state (6 spins and 346 couplings per cell, supercells of some thousands of spins): 1.7 min on 2 vCPUs (AMD EPYC).", "Together these used 3.6 vCPU-hours."]}}